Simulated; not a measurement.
{"formula": "Co10B3Sb", "space_group": "Fm-3m", "property": "magnetic ground state among collinear orders", "method": {"name": "r²SCAN", "program": "dft", "known_error": "On metals of V to Ni other than oxides and halides in our tests, it told rightly whether a magnet has a net moment or is an antiferromagnet in 82 of 96, made strong magnets' net moments 14% too large on average, and gave moments to 13 of 22 that have no magnetic order. Its competing phases and elements may have used any of our builds. Put on one zero, their energies agreed within 0.13 meV per atom in nine of ten, but about one magnetic run in fifty ended in another state."}, "notes": ["The moments are spins alone, and a site's is that within a sphere whose radius is about 0.4 of its atom's shortest bond.", "A label such as Co1 counts that element's sites, in the structure's order.", "The values with spin–orbit coupling rest on a further run, with no atom moved and the spins started along c. All the others leave it out.", "Moments that are too large can reverse the polarisation's sign, as they do in iron.", "r²SCAN puts the magnetic metals Cr, Fe and Co too low in energy beside many of their compounds, so one that has been made can seem unstable, most of all where that element is among its competing phases.", "In our tests r²SCAN made most magnetic metals' net moments too large, a few by over half. A weak moment can be several times too large, and even a large one may not be real."], "caution": "Some of these results are doubtful; see the notes after them.", "structure": {"cell": {"a": 10.446}, "sites": [["Co", "32f", 0.3838, 0.3838, 0.3838], ["Co", "48h", 0, 0.1681, 0.1681], ["B", "24e", 0.2767, 0, 0], ["Sb", "8c", 0.25, 0.25, 0.25]], "relaxed_in": "r²SCAN", "starting_structure": "a calculated one from the Alexandria database"}, "values": {"magnetic_order": "ferromagnetic", "kind_of_order_is_decided_in_this_method": true, "net_moment_μB_per_formula_unit": 10.62, "magnetisation_T": 0.87, "site_moments_μB": {"Co1": 0.58, "Co2": 1.56, "B": -0.09}, "spin_polarisation_at_fermi_level_percent": -43, "with_spin_orbit": {"sizes_of_spin_moments_μB": {"Co": {"from": 0.59, "to": 1.56}}, "net_spin_moment_μB_per_formula_unit": 10.65}, "without_it_on_the_same_k_points": {"sizes_of_spin_moments_μB": {"Co": {"from": 0.59, "to": 1.56}}, "net_spin_moment_μB_per_formula_unit": 10.65}, "list_of_orders": [{"order": "parallel spins", "energy_meV_per_magnetic_atom": 0}, {"order": "spins opposed in 2/3 of the Co2–Co2 pairs at 2.42 Å, none of the Co1–Co1 pairs at 2.43 Å and none of the Co2–Co2 pairs at 2.48 Å", "energy_meV_per_magnetic_atom": 60}, {"order": "spins opposed in none of the Co2–Co2 pairs at 2.42 Å, half of the Co1–Co1 pairs at 2.43 Å and half of the Co2–Co2 pairs at 2.48 Å", "energy_meV_per_magnetic_atom": 66}, {"order": "spins opposed in all of the Co2–Co2 pairs at 2.42 Å, 1/3 of the Co1–Co1 pairs at 2.43 Å and 1/3 of the Co2–Co2 pairs at 2.48 Å", "energy_meV_per_magnetic_atom": 116}]}, "ground_state": {"method": "r²SCAN", "program": "dft", "energy_above_hull_meV_per_atom": 88}, "notes_on_the_results": {"notes": ["By their coarse meshes of k-points, the list's energies can be several meV off.", "The polarisation is averaged over about 0.1 eV, and is negative since it favours the minority spin.", "This is the lowest state found from ten collinear starts. The list's distances and energies, per Co, are from rougher runs with fewer k-points, on the structure relaxed from parallel spins. With the two compared states relaxed and with the full k-points, the best other state lies 49 meV per Co higher. The list leaves out further states, from +141 up."]}}